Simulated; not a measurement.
{"formula": "Ba2ZnO3", "space_group": "C2/c", "property": "point defect", "of": {"defect": "interstitial H"}, "method": {"name": "DD-RSH-CAM supercell at one k-point, with the atoms held where r²SCAN left them after a search in PBEsol, and corrected for its size", "program": "VASP 6.6.1, with our DFT code for the band gap and the permittivities, and pydefect 0.10.1 for the correction", "known_error": "Hydrogen's levels were 0.13 eV from measured ones on average in eight semiconductors, though in wide gaps it came out deep where a shallow state is also seen."}, "notes": ["Charges from +1 to −1 were calculated, in a supercell of 72 atoms whose images lie 10.5 Å apart. There, at one mean-value k-point, away from Γ, VASP relaxed eleven defect structures with PBEsol, and then, with r²SCAN, the best at each charge that the defect held. A relaxation stops, often at its first step in the second functional, once it is predicted to gain under 4 meV more in the first or 8 meV in the second, and that gain is counted. One that runs out of steps may have up to 50 meV left. The size correction (after Kumagai and Oba) uses a static permittivity of 17 to 22 by axis.", "VASP then ran DD-RSH-CAM on four of the defect's structures and on the perfect cell, with the atoms held. Those are the states that were stable in r²SCAN or might become so, and the hybrid hasn't tested any other charge. The valence-band top is the perfect cell's highest level, moved by r²SCAN's step from its k-point to the true top, and the gap of 5.8 eV is DD-RSH-CAM's by our DFT code. DD-RSH-CAM's share of exact exchange falls from 100% at short range to 25% at long range, which is the inverse of the crystal's electronic permittivity, and is half way between at 0.4 Å.", "Only its likeliest places were calculated, so a lower one may have been missed. Only the nearest neighbours are listed, so longer bonds may be left out.", "In our tests on nine oxides of Zn, Cd or main-group metals, DD-RSH-CAM's gap was always wider than the measured one, by 0.7 eV on average. So this gap may be too wide, and levels may lie nearer one edge or both than is given.", "The remaining notes are on the crystal's structure and ground state.", "The gap in r²SCAN is typically 20 to 30% too narrow, by our tests."], "structure": {"cell": {"a": 5.849, "b": 11.374, "c": 12.585, "beta": 93.29}, "sites": [["Ba", "8f", 0.2336, 0.2051, 0.3474], ["Ba", "8f", 0.2409, 0.1037, 0.925], ["Zn", "8f", 0.2294, 0.4983, 0.8362], ["O", "4e", 0, 0.003, 0.25], ["O", "4e", 0, 0.4063, 0.25], ["O", "8f", 0.1818, 0.3297, 0.8669], ["O", "8f", 0.2271, 0.0985, 0.5352]], "relaxed_in": "r²SCAN", "starting_structure": "a measured one from the Crystallography Open Database"}, "values": {"host_band_gap_eV": 5.8, "stable_charges": [1, -1], "transition_levels": [{"charges": "+1/-1", "above_valence_band_eV": 3.99, "below_conduction_band_eV": 1.81}]}, "ground_state": {"method": "r²SCAN", "program": "our DFT code", "energy_above_hull_meV_per_atom": 0, "magnetic_order": "none"}, "notes_on_the_results": {"notes": ["As the Fermi level rises through the gap, the defect's charge goes from +1 to −1. (+1/−1) lies 3.99 eV above the valence-band top and 1.81 eV below the conduction-band bottom. It takes more than one electron at once (negative U), and there the charge 0 lies 0.76 eV higher.", "Counting from the valence-band top, the study from r²SCAN's energies, in HSE06's gap of 4.4 eV, has (+1/−1) at 2.87 eV. That puts (+1/−1) 1.54 eV below HSE06's conduction-band bottom.", "At a charge of +1, it has 1 O at 0.97 Å. At a charge of −1, it has 3 O at 2.44 to 2.72 Å, 4 Ba at 2.47 to 2.56 Å and 2 Zn at 2.72 Å."]}, "run_times": {"this_property": ["Our DFT code, r²SCAN DFPT permittivity and Born charges with their ground state (24 atoms, 24 k-points, further k-points of its own for the field's response): 25 s on 16 vCPUs (AMD EPYC).", "Our DFT code, RPA@r²SCAN dielectric matrix at one q-point with its ground state (24 atoms, 3 k-points, 1,744 empty bands, 150 eV screening cutoff): 49 s on 16 vCPUs (AMD EPYC).", "Our DFT code, DD-RSH-CAM single point (24 atoms, 20 k-points): 2.1 min on 16 vCPUs (AMD EPYC).", "Our DFT code, DD-RSH-CAM's screened stand-in single point with band energies (24 atoms, 20 k-points, bands at 1 k-point): 2.2 min on 16 vCPUs (AMD EPYC).", "Our DFT code, r²SCAN single point (24 atoms, 24 k-points): 13 s on 4 vCPUs (AMD EPYC).", "Our DFT code, HSE06 single point with band energies (24 atoms, 20 k-points, bands at 1 k-point): 2.6 min on 16 vCPUs (AMD EPYC).", "Our DFT code, r²SCAN single point with band energies (24 atoms, 50 k-points, bands at 4 k-points): 10 s on 16 vCPUs (AMD EPYC).", "Our DFT code, r²SCAN DFPT Γ-point phonons, permittivity and Born charges with their ground state (24 atoms, 24 k-points, further k-points of its own for the field's response): 72 s on 16 vCPUs (AMD EPYC).", "pydefect, finite-size charge corrections, 17 runs: 2 to 3 s each on 4 vCPUs, summing to 36 s.", "Its runs, timed or not, include those on the perfect crystal, and the semilocal search for the defect's structures."]}}